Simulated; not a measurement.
{"formula": "Zr3Au", "space_group": "Pm-3n", "property": "phonon spectrum", "method": {"name": "harmonic phonons by finite displacements in r²SCAN", "program": "The DFT code for the forces and phonopy 4.13 for the interpolation, with our own scripts for the force constants and sums", "known_error": "In our tests on crystals that r²SCAN makes metals without moments, the entropy at 298 K was typically 2% from the measured one and at worst 13% too low (13 crystals), the highest optical frequency at Γ, without any longitudinal shift, typically 4% and at worst 14% (14), and the zone's boundary wasn't tested."}, "notes": ["The force constants are from frozen waves at 4 distinct wavevectors, on a superlattice that is at least 11 Å across.", "The electrons are smeared by 0.15 eV, which weakens any anomaly that comes from the Fermi surface.", "The sums over the modes are given whether or not the crystal survives to each temperature, and leave out anharmonicity, thermal expansion and the electrons' part.", "The k-points can move a metal's low modes far: in our tests a denser mesh raised one by half in one metal, and made a large imaginary one real in another.", "An instability that the Fermi surface causes between the calculated wavevectors could be missed, as could a weak one to a uniform strain.", "The Debye temperature is that of a Debye spectrum with the same mean frequency, and can lie far from the usual one, which rests on the sound waves.", "The dispersion's lines are in the reciprocal axes of the conventional cell, and run from Γ up to the wave that doubles the primitive cell. A point with * is interpolated, which is least sure for the lowest branches, and can make a real mode imaginary.", "The values leave out spin–orbit coupling."], "values": {"has_imaginary_modes": false, "highest_frequency_cm-1": 234, "optical_frequencies_at_gamma_cm-1": [88, 88, 88, 98, 98, 98, 118, 118, 118, 128, 128, 128, 137, 137, 137, 168, 168, 168, 226, 234, 234], "frequencies_at_zone_boundary_cm-1": {"X": [56, 56, 66, 66, 91, 91, 102, 102, 104, 104, 124, 124, 133, 133, 139, 139, 142, 142, 169, 169, 183, 183, 233, 233], "M": [74, 74, 79, 84, 85, 91, 94, 100, 105, 110, 110, 110, 110, 151, 155, 155, 160, 163, 163, 169, 180, 185, 185, 234], "R": [89, 89, 89, 89, 89, 89, 102, 102, 102, 102, 102, 102, 122, 122, 122, 122, 177, 177, 189, 189, 189, 189, 189, 189]}, "dispersion_cm-1": {"(ζ, 0, 0)": {"ζ = 0": [0, 0, 0, 88, 88, 88, 98, 98, 98, 118, 118, 118, 128, 128, 128, 137, 137, 137, 168, 168, 168, 226, 234, 234], "ζ = 1/8*": [17, 17, 34, 87, 87, 89, 98, 98, 104, 114, 114, 117, 129, 130, 130, 136, 136, 137, 165, 170, 170, 224, 232, 234], "ζ = 1/4*": [34, 34, 65, 81, 81, 89, 99, 99, 109, 109, 116, 122, 129, 129, 133, 138, 138, 139, 158, 176, 176, 212, 232, 234], "ζ = 3/8*": [47, 47, 73, 73, 85, 90, 101, 101, 106, 106, 121, 126, 126, 136, 139, 141, 141, 144, 148, 181, 181, 193, 233, 234], "ζ = 1/2": [56, 56, 66, 66, 91, 91, 102, 102, 104, 104, 124, 124, 133, 133, 139, 139, 142, 142, 169, 169, 183, 183, 233, 233]}, "(ζ, ζ, 0)": {"ζ = 0": [0, 0, 0, 88, 88, 88, 98, 98, 98, 118, 118, 118, 128, 128, 128, 137, 137, 137, 168, 168, 168, 226, 234, 234], "ζ = 1/8*": [24, 31, 44, 86, 87, 88, 98, 101, 107, 113, 113, 116, 124, 133, 134, 134, 138, 138, 167, 170, 172, 222, 231, 233], "ζ = 1/4*": [45, 57, 78, 81, 85, 86, 96, 103, 107, 111, 117, 121, 122, 127, 132, 139, 144, 151, 165, 171, 176, 210, 221, 234], "ζ = 3/8*": [62, 74, 76, 84, 89, 91, 93, 102, 107, 107, 112, 114, 116, 144, 148, 149, 151, 160, 164, 168, 172, 195, 205, 234], "ζ = 1/2": [74, 74, 79, 84, 85, 91, 94, 100, 105, 110, 110, 110, 110, 151, 155, 155, 160, 163, 163, 169, 180, 185, 185, 234]}, "(ζ, ζ, ζ)": {"ζ = 0": [0, 0, 0, 88, 88, 88, 98, 98, 98, 118, 118, 118, 128, 128, 128, 137, 137, 137, 168, 168, 168, 226, 234, 234], "ζ = 1/8*": [34, 34, 52, 86, 86, 87, 97, 105, 105, 113, 113, 113, 128, 128, 134, 134, 136, 143, 168, 171, 171, 221, 231, 231], "ζ = 1/4*": [61, 61, 84, 85, 85, 86, 95, 101, 101, 118, 118, 129, 129, 129, 130, 131, 131, 162, 170, 172, 172, 210, 221, 221], "ζ = 3/8*": [80, 80, 87, 88, 88, 90, 94, 96, 96, 112, 112, 116, 126, 126, 129, 129, 165, 174, 174, 176, 176, 201, 206, 206], "ζ = 1/2": [89, 89, 89, 89, 89, 89, 102, 102, 102, 102, 102, 102, 122, 122, 122, 122, 177, 177, 189, 189, 189, 189, 189, 189]}}, "density_of_states": {"bin_width_cm-1": 20, "percent_of_modes": [0, 1, 3, 9, 18, 19, 15, 9, 13, 4, 4, 6]}, "mean_frequency_cm-1": 129, "mean_frequency_by_element_cm-1": {"Zr": 143, "Au": 88}, "debye_temperature_of_the_mean_frequency_K": 247, "widest_gap_cm-1": 0, "zero_point_energy_meV_per_atom": 24.0, "vibrational_free_energy_meV_per_atom": {"50 K": 23, "100 K": 18, "200 K": -5, "298 K": -40, "600 K": -192, "1000 K": -453}, "vibrational_entropy_J_per_K_mol_atoms": {"50 K": 4.7, "100 K": 14.8, "200 K": 29.5, "298 K": 38.9, "600 K": 56.0, "1000 K": 68.7}, "isochoric_heat_capacity_J_per_K_mol_atoms": {"50 K": 9.9, "100 K": 18.7, "200 K": 23.1, "298 K": 24.1, "600 K": 24.7, "1000 K": 24.9}, "isochoric_specific_heat_at_298_K_J_per_g_K": 0.205, "mean_on_site_force_constant_N_per_m": {"Zr": 120, "Au": 96}, "rms_displacement_along_one_axis_at_298_K_Å": {"Zr": 0.078, "Au": 0.077}, "rms_displacement_along_one_axis_at_0_K_Å": {"Zr": 0.038, "Au": 0.032}}, "structure": {"cell": {"a": 5.508}, "sites": [["Zr", "6c", 0.25, 0, 0.5], ["Au", "2a", 0, 0, 0]], "relaxed_in": "r²SCAN", "starting_structure": "a measured one from the Crystallography Open Database"}, "ground_state": {"method": "r²SCAN", "program": "dft", "energy_above_hull_meV_per_atom": 0, "magnetic_order": "none"}, "notes_on_the_results": {"notes": ["The zone's boundary is listed only where a wave doubles the cell. The softest mode there has 63% of its kinetic energy on Zr and 37% on Au, and moves the atoms mostly across the wavevector. Zr moves furthest.", "The spectrum has no gap wider than 6 cm⁻¹."]}, "run_times": {"this_property": ["r²SCAN single point (8 atoms, 864 k-points): 37 s on 4 vCPUs (Intel Xeon).", "r²SCAN single point, 8 runs: from 41 s (8 atoms, 864 k-points) to 3.8 min (16 atoms, 432 k-points) on 16 vCPUs, summing to 17 min.", "phonopy, phonon spectrum and thermal properties from given force constants (8 atoms): 3 s on 4 vCPUs (AMD EPYC).", "phonopy, phonon density of states from given force constants (8 atoms): 3 s on 4 vCPUs (AMD EPYC).", "phonopy, phonon dispersion from given force constants (8 atoms): 2 s on 4 vCPUs (AMD EPYC).", "Together these used 4.6 vCPU-hours."]}}